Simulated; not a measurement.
{"formula": "NbCuGeSi", "space_group": "P4/nmm", "property": "orbital make-up of the electronic states", "method": {"name": "r²SCAN, with Löwdin's projections of the states", "program": "our DFT code", "known_error": "In our tests on 61 crystals, our DFT code and VASP agreed within 0.05 eV on a centre and 1 point on a share nine times in ten, but another choice of orbitals often changes a share by 10 to 60% of itself, and typically moves a centre by 0.1 eV, or by 0.3 for an early metal's d and 0.7 for a metal's p."}, "notes": ["Our DFT code projects the states on free atoms' orbitals, made orthogonal by Löwdin's method, and our own script averages over energy, so counts and shares are approximate.", "A shell's centre is the mean energy of the middle 80% of its filled states, over all its element's atoms, and its marks are the means around their 10% and 90% points. Its count includes its share of the bonds, so a formally empty shell has one too.", "Energies are from the Fermi level, and states are counted down to −12 eV, or −17 for Nb 4d, Ge 4s, Ge 4p and Si 3p. A shell may have gaps between its marks, so its centre is a mean and needn't be a level. Weight in a distant band can pull a mark far out, and the centre too.", "Densities of states are of both spins, and are converged to about 5%, except beside narrow peaks and in dips. Those at the Fermi level are averaged over about 0.1 eV, so beside a steep edge they take in its tail.", "The rest of the states lies in shells that aren't named, such as most elements' outer s, or in no orbital, as between the atoms. Most metals' empty p shells aren't projected on, so their neighbours' counts and shares take in part of that weight."], "values": {"filled_shells": {"Nb 4d": {"electrons_per_atom": 4.6, "centre_eV": -2.94, "lower_mark_eV": -7.3, "upper_mark_eV": -0.8}, "Cu 3d": {"electrons_per_atom": 9.7, "centre_eV": -4.18, "lower_mark_eV": -5.5, "upper_mark_eV": -2.7}, "Ge 4s": {"electrons_per_atom": 1.3, "centre_eV": -9.56, "lower_mark_eV": -13.0, "upper_mark_eV": -4.6}, "Ge 4p": {"electrons_per_atom": 2.6, "centre_eV": -4.6, "lower_mark_eV": -10.3, "upper_mark_eV": -1.9}, "Si 3p": {"electrons_per_atom": 3.0, "centre_eV": -4.16, "lower_mark_eV": -7.0, "upper_mark_eV": -1.6}}, "states_at_the_fermi_level_per_eV_per_atom": 0.22, "mean_states_per_eV_per_atom_in_ranges_from_the_fermi_level": {"−1.5 to 0 eV": 0.31, "−0.3 to 0 eV": 0.2, "0 to 0.3 eV": 0.19, "0 to 1.5 eV": 0.36}, "shares_at_the_fermi_level_percent": {"Nb 4d": 67, "Si 3p": 10, "Ge 4p": 8, "Ge 4s": 6, "Cu 3d": 5, "the rest": 5}, "states_at_the_fermi_level_per_eV_per_atom_of_its_element": {"Nb 4d": 0.6, "Cu 3d": 0.043, "Ge 4s": 0.057, "Ge 4p": 0.069, "Si 3p": 0.086}}, "structure": {"origin_choice": 2, "cell": {"a": 3.634, "c": 8.819}, "sites": [["Nb", "2c", 0.25, 0.25, 0.267], ["Cu", "2a", 0.75, 0.25, 0], ["Ge", "2b", 0.75, 0.25, 0.5], ["Si", "2c", 0.25, 0.25, 0.8232]], "relaxed_in": "r²SCAN", "starting_structure": "a calculated one from the Open Quantum Materials Database"}, "ground_state": {"method": "r²SCAN", "program": "our DFT code", "energy_above_hull_meV_per_atom": 42, "magnetic_order": "none"}, "notes_on_the_results": {"notes": ["Within 1.5 eV of the Fermi level the density of states, per eV and atom and averaged over about 0.1 eV, is highest (0.63) at −1.25 eV. Within 1.5 eV of the Fermi level it is lowest (0.15) at +0.25 eV."]}, "run_times": {"this_property": ["Our DFT code, r²SCAN single point with density of states (8 atoms, 400 k-points, 2,592-point k-mesh for the density of states): 13 s on 16 vCPUs (AMD EPYC)."]}}